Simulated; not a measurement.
{"material": "amorphous SiO₂/largely crystalline HfO₂ with an oxide layer of 75% Ta and 25% Pr", "family": "dipole layers between amorphous silica and largely crystalline hafnia", "design": {"dopant": "Pr", "codopant": "Ta", "share": 75}, "added_cations_1e14_per_cm2": {"Pr": 1.81, "Ta": 5.44}, "method": "Learned potentials made this structure. NEP89 quenched the two films, and PET-MAD relaxed them, and then, with every mass set to 25 u, melted the middle of the stack at 5000 K, held it at 3200 K for 4.5 ps, cooled it to 1400 K in 9 ps and then to 100 K, and relaxed it. r²SCAN in our DFT code at 500 eV (PAW, Γ point, dipole correction) then relaxed it for up to 12 steps, towards 0.12 eV/Å. Atoms tagged 0 stayed where the potentials put them, and those tagged 2 moved as one body. The undoped stacks' and crystalline oxides' values were calculated beforehand in our DFT code, with the same PAW files. A threshold shift is the vacuum step of a blank, which is the same stack with a layer of HfO₂, less this stack's. The learned potential is poor for open 4f shells, so it melted La in place of Pr, and only the DFT relaxation tells the two apart. There Pr is trivalent, with its 4f electrons held in the core, so their levels are left out of the gap.", "check_against_measurements": "This method missed its check: for six elements, differences between mean shifts were 0.32 V off, where 0.25 was allowed and predicting no change gives 0.44. That supports a large change's direction, and not its size. The other quantities are unchecked. No measured shift was compared for Pr.", "limits": "There is no silicon channel, gate metal or fixed charge, and the layer was put at the interface by hand. The potentials have no explicit long-range electrostatics. PET-MAD's energies favour large dipoles more than r²SCAN's do, so it probably exaggerates differences between layers. The slab's free faces can set its gap. The melt's height is fixed by an assumed volume for each oxide, which the added thickness mostly repeats.", "note": "This is one small glass. Its step scatters from glass to glass by 0.6 to 1.2 V, depending on the layer, so only the mean of many is a prediction. A state's shares are as our DFT code divides it among the atoms, and another division would give other shares.", "caution": "Some of these results are doubtful; see the notes after them.", "zero_of_the_shifts": "The blank only adds HfO₂ to HfO₂, which should shift nothing, yet its vacuum step lies 0.26 ± 0.05 V from that of the stack with no layer, for an unknown cause. So the zero of these shifts is unsure by about that much, and those from the blank were mostly more negative than the measured ones. This layer's mean shift is negative from the blank and positive from the stack with no layer, so the calculation doesn't show which way it moves a threshold.", "threshold_shift_of_all_cells_V": {"mean": -0.26, "standard_error": 0.074, "cells": 127, "mean_from_the_stack_with_no_layer": 0.009}, "r2SCAN": {"vacuum_step_hafnia_less_silica_eV": -0.749, "slab_gap_eV": 3.226, "highest_filled_state_shares": {"O": 0.95, "Si": 0.0, "Hf": 0.04, "Ta": 0.0, "Pr": 0.0}, "lowest_empty_state_shares": {"O": 0.39, "Si": 0.01, "Hf": 0.03, "Ta": 0.55, "Pr": 0.02}, "threshold_shift_V": -1.25, "largest_force_left_eV_per_angstrom": 0.331, "dopants": {"Pr": {"effective_coordination_number": 5.74, "oxygen_bond_angstrom": 2.403, "share_of_its_oxygens_on_Si": 0.17, "share_of_its_oxygens_on_Hf": 0.67}, "Ta": {"effective_coordination_number": 5.36, "oxygen_bond_angstrom": 1.958, "share_of_its_oxygens_on_Si": 0.31, "share_of_its_oxygens_on_Hf": 0.46}}, "Si_O_Si_bridges": 43, "oxygens_on_one_Si": 10, "O_O_bonds": 0}, "HSE06_on_that_structure": {"vacuum_step_hafnia_less_silica_eV": -0.804, "slab_gap_eV": 4.296}, "structure_from_the_learned_potentials": {"cell_angstrom": [10.5, 10.5, 29.0], "elements": "O O O O Si O O Si O O O Si O O Si O O Si O O O O O O O O O O Si O Si O Si O O Si O Si O O O O Si O Si O O Si O O Si Si Si O O Si O O O O O Si Si O Si Si O Si Si Si O O O O O O O O O O O Hf Hf O Hf Hf O O O O O O O O O O O O O Hf O Hf O Hf O O O Hf O O O O Hf O O O O O Hf O Hf O Hf Hf Hf Hf Hf Hf Hf Hf O O O Hf Hf O O Hf O O O Hf O Hf O O Ta Ta O Ta O O Ta O O O O O O O Ta Pr Pr Ta O O O O O O", "tags": "10111101010011110011001101001001100010001001010101010111000000010100100111211111222121211122212122222212121112221111221211211111212212222222111211111111111111111111111111", "positions_angstrom": [[1.174, 2.1, 9.472], [8.316, 8.392, 5.188], [5.004, 4.734, 12.028], [1.656, 0.613, 11.913], [0.146, 2.936, 10.383], [9.155, 4.226, 12.734], [6.318, 6.711, 5.01], [4.144, 4.193, 13.334], [1.421, 1.264, 5.264], [6.719, 0.161, 10.141], [6.534, 1.057, 5.689], [5.37, 5.598, 5.701], [4.286, 9.548, 9.95], [4.458, 5.249, 9.411], [9.847, 7.924, 12.819], [9.837, 2.018, 11.456], [9.181, 1.003, 5.33], [1.27, 0.757, 8.561], [9.453, 8.141, 14.402], [7.275, 2.506, 11.597], [0.269, 9.429, 5.464], [5.67, 9.144, 5.496], [6.221, 1.292, 15.591], [3.211, 7.44, 8.842], [2.613, 5.385, 7.305], [6.709, 6.225, 10.562], [7.86, 4.992, 7.866], [8.038, 2.604, 7.046], [5.155, 5.782, 10.796], [3.978, 0.631, 5.464], [2.709, 4.539, 5.92], [9.21, 6.153, 9.83], [3.54, 8.168, 10.27], [3.137, 3.019, 6.218], [5.168, 0.045, 7.762], [8.206, 8.943, 8.089], [1.041, 10.024, 9.579], [0.126, 0.5, 5.847], [1.202, 4.577, 5.328], [2.591, 0.856, 7.634], [0.926, 4.141, 11.168], [9.595, 8.329, 7.51], [6.825, 8.054, 5.771], [4.408, 7.168, 11.19], [2.78, 1.459, 6.133], [4.91, 1.605, 10.271], [8.992, 4.563, 5.526], [8.075, 7.098, 10.496], [10.44, 6.802, 5.536], [2.682, 4.992, 13.281], [10.389, 5.257, 6.009], [1.219, 9.74, 11.179], [3.793, 6.082, 8.145], [10.439, 9.183, 12.016], [9.466, 3.571, 9.481], [6.245, 1.308, 11.25], [3.939, 5.173, 5.033], [8.042, 10.459, 7.523], [7.034, 8.044, 7.4], [0.086, 0.824, 7.46], [4.993, 6.322, 7.102], [9.786, 8.22, 5.895], [7.77, 4.099, 6.516], [8.103, 8.498, 9.656], [9.235, 4.966, 8.735], [5.236, 0.211, 9.38], [6.305, 4.276, 5.858], [5.329, 0.082, 6.139], [8.7, 2.676, 12.426], [7.97, 1.132, 6.411], [10.423, 5.112, 7.643], [2.271, 8.518, 11.208], [4.522, 7.175, 20.411], [9.153, 3.657, 20.183], [5.765, 7.042, 23.936], [9.883, 6.88, 20.406], [1.861, 3.296, 20.398], [7.076, 4.696, 18.445], [4.063, 0.168, 20.382], [3.773, 2.584, 13.141], [8.528, 1.79, 22.174], [1.808, 8.787, 23.562], [4.394, 0.039, 22.463], [7.592, 3.958, 15.674], [9.642, 3.54, 22.463], [2.141, 5.174, 20.136], [5.806, 5.285, 21.98], [5.134, 9.341, 15.253], [6.562, 6.663, 15.654], [1.893, 9.923, 19.66], [8.207, 7.036, 23.988], [2.956, 0.038, 23.987], [3.279, 5.289, 22.175], [3.38, 10.272, 13.623], [0.515, 7.04, 23.934], [2.068, 7.336, 19.707], [5.765, 3.538, 23.938], [0.558, 8.786, 21.977], [2.956, 3.538, 23.99], [1.807, 5.288, 23.562], [8.207, 0.038, 23.987], [7.06, 8.787, 23.564], [2.51, 4.754, 16.727], [1.808, 1.786, 23.562], [0.482, 1.394, 18.827], [0.556, 5.289, 21.976], [9.54, 8.531, 18.463], [0.464, 8.57, 19.901], [5.734, 8.922, 18.809], [3.279, 1.79, 22.174], [8.53, 8.788, 22.173], [8.527, 5.289, 22.172], [7.676, 9.108, 19.248], [7.527, 0.595, 19.085], [0.636, 5.165, 18.641], [7.448, 6.937, 19.664], [8.206, 3.54, 23.99], [5.806, 1.78, 21.98], [3.71, 8.823, 19.501], [0.555, 1.779, 21.978], [9.062, 1.712, 19.545], [1.192, 2.645, 16.37], [7.058, 1.786, 23.564], [5.685, 8.14, 16.895], [5.986, 4.87, 16.551], [9.549, 8.756, 16.453], [2.342, 1.385, 20.057], [5.707, 5.722, 19.644], [4.393, 3.539, 22.466], [8.928, 5.5, 19.139], [2.956, 7.038, 23.988], [5.807, 8.786, 21.98], [0.807, 9.782, 17.068], [9.644, 0.039, 22.461], [7.059, 5.288, 23.565], [3.279, 8.788, 22.173], [0.516, 3.54, 23.932], [4.394, 7.04, 22.464], [5.766, 0.039, 23.936], [0.515, 0.038, 23.934], [3.545, 1.554, 15.402], [8.007, 1.989, 15.711], [3.007, 1.802, 18.237], [9.644, 7.039, 22.461], [4.039, 4.579, 19.817], [3.665, 8.701, 17.44], [0.832, 4.719, 12.996], [0.273, 1.142, 16.924], [0.937, 7.332, 16.317], [2.156, 1.388, 13.574], [9.13, 2.218, 17.454], [9.576, 10.32, 20.386], [0.718, 5.534, 16.703], [0.146, 4.971, 14.943], [8.46, 7.428, 12.07], [5.127, 6.341, 17.765], [1.169, 0.491, 14.899], [4.891, 4.463, 14.729], [9.218, 0.225, 16.01], [9.292, 5.92, 17.097], [3.202, 2.902, 16.781], [2.476, 9.034, 15.576], [8.359, 5.766, 14.467], [5.013, 0.496, 14.375], [1.033, 2.893, 13.556], [7.592, 8.819, 17.107], [4.933, 3.331, 17.216], [8.585, 1.922, 13.842], [5.911, 0.614, 12.708], [0.3, 6.604, 12.81]]}, "structure_after_r2SCAN": {"cell_angstrom": [10.5, 10.5, 29.0], "elements": "O O O O Si O O Si O O O Si O O Si O O Si O O O O O O O O O O Si O Si O Si O O Si O Si O O O O Si O Si O O Si O O Si Si Si O O Si O O O O O Si Si O Si Si O Si Si Si O O O O O O O O O O O Hf Hf O Hf Hf O O O O O O O O O O O O O Hf O Hf O Hf O O O Hf O O O O Hf O O O O O Hf O Hf O Hf Hf Hf Hf Hf Hf Hf Hf O O O Hf Hf O O Hf O O O Hf O Hf O O Ta Ta O Ta O O Ta O O O O O O O Ta Pr Pr Ta O O O O O O", "tags": "10111101010011110011001101001001100010001001010101010111000000010100100111211111222121211122212122222212121112221111221211211111212212222222111211111111111111111111111111", "positions_angstrom": [[1.206, 2.103, 9.432], [8.316, 8.392, 5.188], [5.151, 4.858, 12.063], [1.668, 0.538, 11.774], [0.133, 2.934, 10.278], [9.192, 4.202, 12.616], [6.318, 6.711, 5.01], [4.075, 4.208, 13.121], [1.421, 1.264, 5.264], [6.732, 0.165, 10.045], [6.534, 1.057, 5.689], [5.37, 5.598, 5.701], [4.232, 9.615, 9.958], [4.409, 5.248, 9.431], [9.814, 7.893, 12.64], [9.867, 1.995, 11.354], [9.181, 1.003, 5.33], [1.27, 0.757, 8.561], [9.492, 8.122, 14.216], [7.319, 2.568, 11.439], [0.269, 9.429, 5.464], [5.67, 9.144, 5.496], [6.34, 1.055, 15.497], [3.25, 7.469, 8.804], [2.613, 5.385, 7.305], [6.704, 6.224, 10.391], [7.86, 4.992, 7.866], [8.038, 2.604, 7.046], [5.177, 5.829, 10.754], [3.978, 0.631, 5.464], [2.709, 4.539, 5.92], [9.228, 6.154, 9.817], [3.549, 8.19, 10.235], [3.137, 3.019, 6.218], [5.168, 0.045, 7.762], [8.206, 8.943, 8.089], [1.022, 9.974, 9.488], [0.126, 0.5, 5.847], [1.202, 4.577, 5.328], [2.591, 0.856, 7.634], [0.911, 4.189, 10.942], [9.595, 8.329, 7.51], [6.825, 8.054, 5.771], [4.468, 7.232, 11.147], [2.78, 1.459, 6.133], [4.952, 1.656, 10.18], [8.992, 4.563, 5.526], [8.06, 7.088, 10.432], [10.44, 6.802, 5.536], [2.707, 5.12, 13.013], [10.389, 5.257, 6.009], [1.191, 9.676, 11.072], [3.793, 6.082, 8.145], [10.36, 9.176, 11.846], [9.42, 3.527, 9.401], [6.308, 1.36, 11.115], [3.939, 5.173, 5.033], [8.042, 10.459, 7.523], [7.034, 8.044, 7.4], [0.086, 0.824, 7.46], [4.993, 6.322, 7.102], [9.786, 8.22, 5.895], [7.77, 4.099, 6.516], [8.11, 8.508, 9.647], [9.235, 4.966, 8.735], [5.221, 0.228, 9.357], [6.305, 4.276, 5.858], [5.329, 0.082, 6.139], [8.727, 2.664, 12.309], [7.97, 1.132, 6.411], [10.423, 5.112, 7.643], [2.233, 8.45, 11.132], [4.587, 7.119, 19.983], [9.333, 3.739, 19.798], [5.951, 7.15, 23.492], [10.065, 7.013, 20.003], [2.051, 3.405, 19.799], [7.232, 4.648, 18.144], [4.326, 0.308, 19.891], [3.705, 2.695, 12.635], [8.714, 1.898, 21.729], [1.994, 8.895, 23.118], [4.58, 0.147, 22.019], [7.544, 3.813, 15.39], [9.828, 3.648, 22.018], [2.499, 5.253, 19.734], [5.992, 5.393, 21.536], [5.204, 9.115, 14.945], [6.559, 6.479, 15.402], [2.098, 10.044, 19.416], [8.393, 7.144, 23.544], [3.141, 0.146, 23.542], [3.465, 5.397, 21.73], [3.487, 10.24, 13.402], [0.7, 7.148, 23.49], [2.213, 7.436, 19.27], [5.951, 3.646, 23.493], [0.743, 8.894, 21.533], [3.142, 3.646, 23.546], [1.993, 5.396, 23.118], [8.392, 0.146, 23.542], [7.246, 8.895, 23.119], [2.75, 4.956, 16.57], [1.994, 1.894, 23.118], [0.629, 1.481, 18.573], [0.742, 5.397, 21.532], [9.632, 8.493, 18.092], [0.646, 8.679, 19.433], [5.907, 8.91, 18.502], [3.464, 1.898, 21.729], [8.716, 8.896, 21.729], [8.713, 5.397, 21.728], [7.842, 9.21, 18.852], [7.743, 0.67, 18.42], [0.78, 5.308, 18.348], [7.617, 6.947, 19.302], [8.392, 3.648, 23.546], [5.992, 1.888, 21.536], [3.886, 8.891, 19.183], [0.741, 1.887, 21.534], [9.204, 1.792, 19.154], [1.303, 3.017, 16.067], [7.244, 1.894, 23.12], [5.824, 8.046, 16.618], [6.097, 4.756, 16.447], [9.727, 8.871, 16.154], [2.631, 1.496, 19.477], [5.944, 5.713, 19.399], [4.579, 3.647, 22.022], [9.148, 5.575, 18.812], [3.142, 7.146, 23.543], [5.992, 8.894, 21.536], [0.977, 9.834, 16.896], [9.83, 0.147, 22.017], [7.244, 5.396, 23.12], [3.464, 8.896, 21.729], [0.701, 3.648, 23.488], [4.58, 7.148, 22.019], [5.952, 0.147, 23.492], [0.7, 0.146, 23.49], [3.816, 1.643, 14.921], [8.098, 1.878, 15.57], [2.868, 1.614, 17.436], [9.83, 7.147, 22.017], [4.403, 4.39, 19.722], [3.838, 8.674, 17.165], [0.862, 4.737, 12.776], [0.608, 1.323, 16.655], [1.027, 7.355, 16.008], [2.338, 1.429, 13.302], [9.412, 2.37, 17.107], [9.632, 10.377, 19.933], [0.896, 5.528, 16.434], [0.285, 5.029, 14.651], [8.376, 7.398, 12.011], [5.242, 6.28, 17.549], [1.455, 0.664, 14.825], [4.535, 4.174, 14.693], [9.513, 0.332, 15.774], [9.407, 5.803, 16.74], [3.364, 3.092, 16.236], [2.581, 9.055, 15.378], [8.498, 5.712, 14.393], [5.169, 0.336, 14.201], [1.141, 2.901, 13.302], [7.718, 8.811, 16.692], [4.891, 3.329, 17.215], [8.582, 1.847, 13.676], [6.024, 0.639, 12.554], [0.276, 6.604, 12.522]]}, "notes_on_the_results": {"known_limit": "Where our DFT code holds a lanthanide's 4f shell in the core, it uses pslibrary's PAW files with an added f projector. That projector was set by agreement with VASP, so a repeat in VASP isn't wholly independent. "}, "run_times": ["melt and quench of 2 cells with the learned potential PET-MAD, 64 runs (170 atoms): 3,091 to 5,997 s each on 4 vCPUs (AMD EPYC, Intel Xeon).", "r²SCAN relaxation in our DFT code, 128 runs (170 atoms): 136 to 836 s each on 16 vCPUs (AMD EPYC, Intel Xeon).", "HSE06 single point in our DFT code, 4 runs (170 atoms): 491 to 578 s each on 16 vCPUs (AMD EPYC)."]}